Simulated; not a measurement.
{"formula": "PbSe", "space_group": "P6_3/mmc", "property": "orbital make-up of the electronic states", "method": {"name": "r²SCAN+rVV10, with Löwdin's projections of the states", "program": "our DFT code", "known_error": "In our tests on 61 crystals, our DFT code and VASP agreed within 0.05 eV on a centre and 1 point on a share nine times in ten, but another choice of orbitals often changes a share by 10 to 60% of itself, and typically moves a centre by 0.1 eV, or by 0.3 for an early metal's d and 0.7 for a metal's p."}, "notes": ["Our DFT code projects the states on free atoms' orbitals, made orthogonal by Löwdin's method, and our own script averages over energy, so counts and shares are approximate.", "A shell's centre is the mean energy of the middle 80% of its filled states, over all its element's atoms, and its marks are the means around their 10% and 90% points. Its count includes its share of the bonds, so a formally empty shell has one too.", "Energies are from the valence-band top, and states are counted down to −17 eV. A shell may have gaps between its marks, so its centre is a mean and needn't be a level. Weight in a distant band can pull a mark far out, and the centre too.", "The shares of the highest filled and the lowest empty state are means over any states that are degenerate with them. Those within 0.3 eV can differ, since a flatter band nearby can outweigh that state.", "The rest of the states lies in shells that aren't named, such as most elements' outer s, or in no orbital, as between the atoms.", "These states are calculated without spin–orbit coupling, which would split Pb 6p and Se 4p, and could mix or swap the make-up of the band edges.", "The remaining notes are on the crystal's structure and ground state.", "Without spin–orbit coupling, the gap in r²SCAN+rVV10 of a compound of Pb, Bi or Po can be far wider than the real one, as it is in PbTe and Bi₂Te₃.", "With spin–orbit coupling a gap in r²SCAN+rVV10 is usually too narrow, so it needn't be nearer the real one than the gap without."], "structure": {"cell": {"a": 4.196, "c": 7.605}, "sites": [["Pb", "2c", "1/3", "2/3", 0.25], ["Se", "2a", 0, 0, 0]], "relaxed_in": "r²SCAN+rVV10", "starting_structure": "a calculated one from the Alexandria database"}, "values": {"filled_shells": {"Pb 6s": {"electrons_per_atom": 1.9, "centre_eV": -7.58, "lower_mark_eV": -9.5, "upper_mark_eV": -1.9}, "Pb 6p": {"electrons_per_atom": 1.6, "centre_eV": null, "lower_mark_eV": null, "upper_mark_eV": -1.4}, "Se 4p": {"electrons_per_atom": 4.6, "centre_eV": -2.31, "lower_mark_eV": -5.4, "upper_mark_eV": -0.8}}, "shares_within_0.3_eV_of_the_valence_band_top_percent": {"Se 4p": 66, "Pb 6s": 25, "Pb 6p": 7, "the rest": 2}, "shares_within_0.3_eV_of_the_conduction_band_bottom_percent": {"Pb 6p": 69, "Se 4p": 9, "Pb 6s": 2, "the rest": 20}, "shares_of_the_highest_filled_state_percent": {"Se 4p": 70, "Pb 6s": 29, "the rest": 1}, "shares_of_the_lowest_empty_state_percent": {"Pb 6p": 78, "the rest": 22}}, "ground_state": {"method": "r²SCAN+rVV10", "program": "our DFT code", "energy_above_hull_meV_per_atom": 96, "magnetic_order": "none"}, "notes_on_the_results": {"notes": ["Part of Pb 6p lies far down, among the s bands, which pull its lower mark down to −12.3 eV, and can pull its centre too, which comes out at −3.87 eV, so neither is given as a value.", "The remaining notes are on the crystal's structure and ground state.", "The crystal lies 96 meV per atom above another structure of this formula, a measured one (COD 9011360) in space group Fm-3m."]}, "run_times": {"this_property": ["Our DFT code, r²SCAN+rVV10 single point with density of states (4 atoms, 256 k-points, 1,800-point k-mesh for the density of states): 15 s on 4 vCPUs (AMD EPYC)."]}}